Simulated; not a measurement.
{"formula": "Ag2SnSe3", "space_group": "Imm2", "property": "effective masses", "method": {"name": "HSE06 with spin–orbit coupling and without phonons, as the bare bands' conductivity masses, averaged over each edge's carriers at 300 K", "program": "dft"}, "notes": ["The remaining notes are on the crystal's structure and ground state.", "r²SCAN+rVV10 puts Cu's and Ag's filled d levels too high, so such a compound's gap is typically 0.6 to 1.1 eV too narrow, and can close."], "caution": "Some of these results are doubtful; see the notes after them.", "structure": {"cell": {"a": 4.211, "b": 12.637, "c": 6.164}, "sites": [["Ag", "4d", 0, 0.3357, 0], ["Sn", "2a", 0, 0, 0.0333], ["Se", "2b", 0, 0.5, 0.2702], ["Se", "4d", 0, 0.1678, 0.2505]], "relaxed_in": "r²SCAN+rVV10", "starting_structure": "a calculated one from the Open Quantum Materials Database"}, "values": {"electron_mass_mₑ": 0.073, "electron_mass_in_the_lightest_direction_mₑ": 0.046, "electron_mass_in_the_heaviest_direction_mₑ": 0.12, "electron_density_of_states_mass_mₑ": 0.064, "effective_density_of_conduction_states_at_300_K_per_cm3": 4.1e+17, "hole_mass_mₑ": 0.47, "hole_mass_in_the_lightest_direction_mₑ": 0.19, "hole_mass_in_the_heaviest_direction_mₑ": 33, "hole_density_of_states_mass_mₑ": 1.2, "effective_density_of_valence_states_at_300_K_per_cm3": 3.4e+19}, "ground_state": {"method": "r²SCAN+rVV10", "program": "dft", "energy_above_hull_meV_per_atom": 34, "magnetic_order": "none"}, "notes_on_the_results": {"notes": ["Electrons at 300 K, from the DFT code's levels in HSE06, with spin–orbit coupling. The sums are on a k-mesh of 243,648 points, which is filled where there are carriers. HSE06's levels were found at 116 distinct points, and give a gap of 0.10 eV. The electrons lie in one valley at Γ.", "Over all their valleys, the conductivity mass is 0.046 mₑ along a, 0.089 along c and 0.12 along b, with a harmonic mean of 0.073. The density-of-states mass is 0.064 mₑ, and so the complexity factor is 0.8, which is that mass over the conductivity mass's harmonic mean in all three directions, both unrounded, to the power 3/2. Among the calculated states within 0.1 eV of the edge, the next band lies at least 2.36 eV higher at the same wavevector.", "The least direct gap is only 0.11 eV. Light masses often go nearly as that gap, and then share HSE06's error in it. Their mean at 300 K can be well above the mass at the edge itself.", "Holes at 300 K, from the DFT code's levels in HSE06, with spin–orbit coupling. The sums are on a k-mesh of 12,528 points, which is filled where there are carriers. HSE06's levels were found at 222 distinct points, and give a gap of 0.11 eV. The holes lie in one valley at Γ.", "Over all their valleys, the conductivity mass is 0.19 mₑ along a, 0.98 along c and 33.4 along b, with a harmonic mean of 0.47. The density-of-states mass is 1.23 mₑ, and so the complexity factor is 4.2, which is that mass over the conductivity mass's harmonic mean in all three directions, both unrounded, to the power 3/2. Among the calculated states within 0.1 eV of the edge, the next band lies at least 0.29 eV lower at the same wavevector.", "The remaining notes are on the crystal's structure and ground state.", "Another structure of this formula, one built by analogy in space group Cc, lies 16 meV per atom below the crystal."], "on_the_method": {"known_error": "We have no test on so narrow a gap, and in our tests on 15 crystals without moments and with gaps over 1 eV, HSE06's electron masses were typically 10% from the measured ones, while holes' are less sure."}}, "run_times": {"this_property": ["HSE06 single point with band energies, 3 runs (6 atoms, 135 k-points): from 87 s (bands at 5 k-points) to 1.9 min (bands at 8 k-points) on 16 vCPUs (AMD EPYC), summing to 4.8 min.", "HSE06 single point (6 atoms, 135 k-points): 45 s on 16 vCPUs (AMD EPYC).", "r²SCAN single point with band energies, 2 runs (6 atoms, 48 k-points, bands at 75 k-points): 10 to 21 s each on 4 vCPUs (AMD EPYC).", "HSE06+SOC single point with band energies, 37 runs (6 atoms, 48 k-points): from 1.8 min (bands at 1 k-point) to 27 min (bands at 15 k-points) on 16 vCPUs, summing to 3.8 h.", "Together these used 63 vCPU-hours."]}}